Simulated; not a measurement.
{"formula": "Zr3Pd4Bi4", "space_group": "Pm", "property": "band gap", "method": {"name": "HSE06, without phonons or spin–orbit coupling, but for the values that name the coupling", "program": "dft", "known_error": "In our tests HSE06 closed several narrow gaps, of up to 0.3 eV, and an optical one of 0.75 eV. A zero can also be false where the real crystal has a lower symmetry."}, "structure": {"cell": {"a": 7.074, "b": 4.461, "c": 7.914, "beta": 91.9}, "sites": [["Zr", "1a", 0, 0, 0], ["Zr", "1a", 0.4679, 0, 0.013], ["Zr", "1b", 0.5187, 0.5, 0.4582], ["Pd", "1a", 0.3737, 0, 0.6662], ["Pd", "1a", 0.7897, 0, 0.3325], ["Pd", "1b", 0.3018, 0.5, 0.1467], ["Pd", "1b", 0.5823, 0.5, 0.8116], ["Bi", "1a", 0.2011, 0, 0.3454], ["Bi", "1a", 0.7723, 0, 0.6699], ["Bi", "1b", 0.1829, 0.5, 0.7984], ["Bi", "1b", 0.7529, 0.5, 0.1411]], "relaxed_in": "r²SCAN", "starting_structure": "a calculated one from the Open Quantum Materials Database"}, "values": {"band_gap_eV": 0.0, "band_gap_with_spin_orbit_eV": 0.0}, "ground_state": {"method": "r²SCAN", "program": "dft", "energy_above_hull_meV_per_atom": 110, "band_gap_eV": 0.0, "band_gap_with_spin_orbit_eV": 0.0, "magnetic_order": "none"}, "notes_on_the_results": {"notes": ["When HSE06 is made self-consistent with spin–orbit coupling, there is still no gap.", "The remaining notes are on the crystal's structure and ground state.", "The crystal lies 110 meV per atom above another structure of this formula, one from OQMD in space group I-42m."]}, "run_times": {"this_property": ["HSE06 single point with band energies (11 atoms, 72 k-points, bands at 5 k-points): 29 s on 16 vCPUs (AMD EPYC).", "r²SCAN+SOC single point with band energies (11 atoms, 120 k-points, with a search for the band edges over many further k-points): 41 s on 16 vCPUs (AMD EPYC).", "HSE06+SOC single point with band energies (11 atoms, 72 k-points, bands at 4 k-points): 9.2 min on 32 vCPUs (Intel Xeon).", "Together these used 5.2 vCPU-hours."]}}